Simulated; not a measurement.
{"formula": "CdS", "space_group": "P6_3mc", "property": "surface energy and band edges", "of": {"face": "(1 0 -1 0)", "termination": "CdS, with CdS at 1.20 Å beneath it as cut"}, "method": {"name": "r²SCAN+rVV10 on a slab, with HSE06 for the band edges that are marked so", "program": "dft", "known_error": "In our tests on ten faces, ionisation energies were on average 0.4 eV off in HSE06 and 0.8 in r²SCAN, and up to 1.1 and 1.7 too low (MgO), and seven faces' affinities 0.3 and 0.4 eV off on average, and up to 0.9 and 1.2; the surface energy is untested."}, "notes": ["The band edges are the crystal's own, and leave out the face's states in the gap.", "The cut breaks 7.2 Cd–S (2.53 Å) bonds per nm², for the two new faces together.", "The slab is bare and stoichiometric. A learned potential (PET-OMat) chose its cut and starting positions, from which r²SCAN+rVV10 relaxed it, with its middle held. A reconstruction may have been missed.", "The remaining notes are on the crystal's structure and ground state.", "The gap in r²SCAN+rVV10 is typically 20 to 30% too narrow, by our tests."], "values": {"surface_energy_J_per_m2": 0.54, "ionisation_energy_eV": 6.35, "electron_affinity_eV": 4.74, "ionisation_energy_hse06_eV": 6.72, "electron_affinity_hse06_eV": 4.49, "gap_at_face_eV": 1.46, "filled_surface_states_above_valence_top_eV": 0.15, "tensile_surface_stress_averaged_over_directions_N_per_m": 0.0, "outer_atoms_move_out_from_slab_middle_A": {"Cd": -0.57, "S": 0.19}}, "measured": ["The measured electron affinity is 4.8 ± 0.3 eV, by photoemission, on a single crystal cleaved in high vacuum (Kindig and Spicer, Physical Review, 1965).", "A measured value depends on the face, and on how clean and flat the surface was.", "Measured on CdS (P63mc): electron affinity 4.8 eV (single crystal, photoemission).", "Measured on CdS (P63mc): electron affinity 4.5 eV (n-type).", "Measured on CdS (P63mc): ionisation energy 7.21 eV.", "Measured on CdS (P63mc): ionisation energy 7.26 eV (photoemission)."], "structure": {"cell": {"a": 4.146, "c": 6.731}, "sites": [["Cd", "2b", "1/3", "2/3", 0], ["S", "2b", "1/3", "2/3", 0.3773]], "relaxed_in": "r²SCAN+rVV10", "starting_structure": "a measured one from the Crystallography Open Database", "slab": {"atoms": 24, "thickness_A": 21.5, "surface_cell": {"a": 4.15, "b": 6.73, "gamma": 90.0}}}, "ground_state": {"method": "r²SCAN+rVV10", "program": "dft", "energy_above_hull_meV_per_atom": 0, "magnetic_order": "none"}, "run_times": {"this_property": ["The learned potential PET-OMat, screening and relaxations of candidate slabs, 3 runs (at most 128 atoms): from 27 s (1 face) to 2.7 min (12 faces) on 16 vCPUs (AMD EPYC), summing to 3.8 min.", "r²SCAN+rVV10 relaxation in a fixed cell, 6 runs (cell with vacuum): from 22 s (16 atoms, 12 k-points, 3 steps) to 6.2 min (48 atoms, 6 k-points, 4 steps) on 16 vCPUs, summing to 16 min.", "r²SCAN+rVV10 single point, 9 runs: from 5 s (4 atoms, 105 k-points) to 3.0 min (32 atoms, 4 k-points, cell with vacuum) on 4 vCPUs, summing to 11 min.", "r²SCAN+rVV10 single point, 3 runs (cell with vacuum): from 54 s (32 atoms, 6 k-points) to 79 s (40 atoms, 9 k-points) on 16 vCPUs, summing to 3.5 min.", "r²SCAN+rVV10 single point with band energies, 3 runs (cell with vacuum): from 72 s (40 atoms, 9 k-points, bands at 16 k-points) to 5.0 min (48 atoms, 6 k-points, bands at 14 k-points) on 16 vCPUs, summing to 7.9 min.", "r²SCAN+rVV10 single point with band energies, 2 runs (4 atoms, bands at 1 k-point): 3 s (75 k-points) and 4 s (144 k-points) on 4 vCPUs (AMD EPYC).", "HSE06 single point, 4 runs: from 19 s (4 atoms, 144 k-points) to 16 min (32 atoms, 4 k-points, cell with vacuum) on 16 vCPUs, summing to 25 min.", "Together these used 16 vCPU-hours.", "These runs were for 3 cuts of its faces together."]}}